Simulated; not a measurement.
{"formula": "Sr2YbMoO6", "space_group": "P2_1/c", "property": "a calculation that gave no result", "of": {"calculation": "a core-hole calculation", "settings": {"element": "Yb", "functional": "hse06"}}, "method": {"name": "a core-hole calculation in HSE06, for the crystal as relaxed in r²SCAN+U (U = 2.7 eV on Mo)", "program": "dft"}, "notes": ["The remaining notes are on the crystal's structure and ground state.", "r²SCAN binds trivalent Yb too weakly, by about 0.6 eV for each Yb atom beyond its usual error, and divalent YbCl₂ by 0.4, in our tests against measurement. It also puts Yb's filled 4f levels too high, which narrows the gap of a compound of divalent Yb or closes it.", "Beside the open 4f shell of trivalent Ce, Eu or Yb, the gap in r²SCAN+U usually opens at the 4f levels, and was 4 to 8 times too narrow in our tests on five oxides.", "r²SCAN+U can choose the wrong magnetic order, or give one to a crystal that really has none."], "caution": "The crystal's structure or ground state is in some doubt; see the notes after the results.", "structure": {"cell": {"a": 5.761, "b": 5.788, "c": 9.974, "beta": 124.74}, "sites": [["Sr", "4e", 0.2569, 0.0343, 0.752], ["Yb", "2a", 0, 0, 0], ["Mo", "2d", 0.5, 0, 0.5], ["O", "4e", 0.1894, 0.0174, 0.2632], ["O", "4e", 0.2681, 0.694, 0.0354], ["O", "4e", 0.3421, 0.2229, 0.0401]], "relaxed_in": "r²SCAN+U (U = 2.7 eV on Mo)", "starting_structure": "a calculated one from the Open Quantum Materials Database"}, "ground_state": {"method": "r²SCAN+U", "program": "dft", "energy_above_hull_meV_per_atom": 0, "magnetic_order": "ferrimagnetic"}, "notes_on_the_results": {"notes": ["The electrons did not reach self-consistency.", "The remaining notes are on the crystal's structure and ground state.", "A further run with spin–orbit coupling ended with markedly other moments than the ground state's, which may or may not be the coupling's doing."]}, "run_times": {"this_calculation": ["HSE06 single point (20 atoms, 36 k-points, spin-polarised): 37 min on 16 vCPUs (AMD EPYC).", "PBEsol+U DFPT permittivity and Born charges with their ground state, with its SCF unconverged (20 atoms, 108 k-points, spin-polarised): 2.0 min on 16 vCPUs (AMD EPYC).", "PBEsol+U DFPT permittivity and Born charges with their ground state (20 atoms, 108 k-points, 144-point k-mesh for the field's response in a reduced basis, spin-polarised): 12 min on 16 vCPUs (AMD EPYC).", "pydefect, image-charge correction: 2 s on 4 vCPUs (AMD EPYC).", "HSE06 ΔSCF core-level binding energy from a ground state and a core-hole run, with its SCF unconverged (80 atoms, 9 k-points, spin-polarised): 11 min on 32 vCPUs (Intel Xeon).", "Together these used 20 vCPU-hours."]}}